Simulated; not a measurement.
{"formula": "Y2Ni3RhGa4", "space_group": "P-4m2", "property": "orbital make-up of the electronic states", "method": {"name": "r²SCAN, with Löwdin's projections of the states", "program": "our DFT code", "known_error": "In our tests on 61 crystals, our DFT code and VASP agreed within 0.05 eV on a centre and 1 point on a share nine times in ten, but another choice of orbitals often changes a share by 10 to 60% of itself, and typically moves a centre by 0.1 eV, or by 0.3 for an early metal's d and 0.7 for a metal's p."}, "notes": ["Our DFT code projects the states on free atoms' orbitals, made orthogonal by Löwdin's method, and our own script averages over energy, so counts and shares are approximate.", "A shell's centre is the mean energy of the middle 80% of its filled states, over all its element's atoms, and its marks are the means around their 10% and 90% points. Its count includes its share of the bonds, so a formally empty shell has one too.", "Energies are from the Fermi level, and states are counted down to −12 eV, or −17 for Y 4d, Ga 4s and Ga 4p. A shell may have gaps between its marks, so its centre is a mean and needn't be a level. Weight in a distant band can pull a mark far out, and the centre too.", "Densities of states are of both spins, and are converged to about 5%, except beside narrow peaks and in dips. Those at the Fermi level are averaged over about 0.1 eV, so beside a steep edge they take in its tail.", "The rest of the states lies in shells that aren't named, such as most elements' outer s, or in no orbital, as between the atoms. Most metals' empty p shells aren't projected on, so their neighbours' counts and shares take in part of that weight.", "The d shell of Y is wide enough to take in part of the neighbours' states, so its weight in the filled states and at the Fermi level can be too high."], "structure": {"cell": {"a": 4.068, "c": 9.869}, "sites": [["Y", "2g", 0, 0.5, 0.2527], ["Ni", "1a", 0, 0, 0], ["Ni", "2g", 0, 0.5, 0.6292], ["Rh", "1b", 0.5, 0.5, 0], ["Ga", "1c", 0.5, 0.5, 0.5], ["Ga", "1d", 0, 0, 0.5], ["Ga", "2g", 0, 0.5, 0.8654]], "relaxed_in": "r²SCAN", "starting_structure": "a calculated one from the Alexandria database"}, "values": {"filled_shells": {"Y 4d": {"electrons_per_atom": 2.0, "centre_eV": -2.6, "lower_mark_eV": -6.9, "upper_mark_eV": -0.3}, "Ni 3d": {"electrons_per_atom": 8.9, "centre_eV": -1.91, "lower_mark_eV": -3.1, "upper_mark_eV": -1.0}, "Rh 4d": {"electrons_per_atom": 8.4, "centre_eV": -2.69, "lower_mark_eV": -4.4, "upper_mark_eV": -1.2}, "Ga 4s": {"electrons_per_atom": 1.2, "centre_eV": -6.87, "lower_mark_eV": -9.0, "upper_mark_eV": -2.8}, "Ga 4p": {"electrons_per_atom": 2.4, "centre_eV": -2.99, "lower_mark_eV": -6.4, "upper_mark_eV": -0.5}}, "states_at_the_fermi_level_per_eV_per_atom": 0.59, "mean_states_per_eV_per_atom_in_ranges_from_the_fermi_level": {"−1.5 to 0 eV": 0.75, "−0.3 to 0 eV": 0.61, "0 to 0.3 eV": 0.54, "0 to 1.5 eV": 0.48}, "shares_at_the_fermi_level_percent": {"Ga 4p": 32, "Y 4d": 27, "Ni 3d": 26, "Rh 4d": 6, "Ga 4s": 3, "the rest": 7}, "states_at_the_fermi_level_per_eV_per_atom_of_its_element": {"Y 4d": 0.78, "Ni 3d": 0.51, "Rh 4d": 0.35, "Ga 4s": 0.045, "Ga 4p": 0.46}}, "ground_state": {"method": "r²SCAN", "program": "our DFT code", "energy_above_hull_meV_per_atom": 14, "magnetic_order": "none"}, "notes_on_the_results": {"notes": ["Within 1.5 eV of the Fermi level the density of states, per eV and atom and averaged over about 0.1 eV, is highest (2.12) at the lower end of that range. Within 1.5 eV of the Fermi level it is lowest (0.35) at +1.30 eV."]}, "run_times": {"this_property": ["Our DFT code, r²SCAN single point with density of states (10 atoms, 324 k-points, 1,792-point k-mesh for the density of states): 34 s on 16 vCPUs (AMD EPYC)."]}}